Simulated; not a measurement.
{"property": "capture of carriers at a defect's level", "host": "α-quartz SiO₂", "formula": "SiO2", "space_group": "P3_221", "defect": "Al on a site of Si next to an interstitial K", "symbol": "Al_Si–K_i", "level": "(+1/0)", "series": ["Capture at the levels of Al_Si–K_i in α-quartz SiO₂", "Capture at the (+1/0) level of Al_Si in α-quartz SiO₂, alone and with a neighbouring defect", "Capture at the (+1/0) level of K_i in α-quartz SiO₂, alone and with a neighbouring defect"], "method": "Every value is calculated by DFT, and not measured, in our plane-wave PAW DFT code. Each is under its method's name: the screened hybrid HSE06; DD-r²SCAN, which is r²SCAN with a share of 1/ε∞ = 0.417 of unscreened exact exchange; the middle-range hybrid HISS; or plain r²SCAN, whose gap is too narrow. The cell has 144 sites, on r²SCAN's lattice, with one mean-value k-point and smooth cutoffs centred on 510 eV (HSE06 and HISS) and 540 eV (DD-r²SCAN and r²SCAN). Each charge's start came from a search of many sites, shapes and spins in r²SCAN and HSE06, on an earlier build. HSE06 relaxed those starts. To find two states that a downhill path joins, one charge's structure is then given the other charge and relaxed. Each method relaxed both states at those spins, and followed each along the line through the minima, with closed shells kept unpolarised. Lower electronic states were searched for at both minima's structures, and not at the other points. The points take a looser SCF tolerance than the default, which moved a test's energy by under 0.2 meV. Where the carrier leaves its orbital on the defect, the difference of the two curves is extended as a straight line. Levels have Kumagai and Oba's correction (Phys. Rev. B 89, 195205), and count from that method's own band edges. The ions beyond the cell are added, as a second vibration that a point charge displaces, to the relaxation energies, Huang–Rhys factors, light, barriers and cross-sections. Cross-sections follow Alkauskas, Yan and Van de Walle (Phys. Rev. B 90, 075202), on each method's anharmonic curves. All take HSE06's electron–phonon coupling with the bands within 26 meV of the edge, uncorrected for the cell's charge, and a point charge's Sommerfeld factor at HSE06's harmonic mean mass. That analysis is by our own code. There is no spin–orbit coupling, dispersion term, vibrational entropy or narrowing of the gap by vibrations.", "lab_check": {"result": "This kind missed most of the marks that were set before it was compared with measurements. Only its levels passed. The figures are HSE06's, mostly for Si, Ge and GaN, and no gate oxide or silicon nitride was checked.", "levels": "Passed in HSE06 and DD-r²SCAN, and missed in the other two. 55 of 57 were found, and missed by 0.13 eV on average (10% of the gap), and by up to 0.67. DD-r²SCAN's missed by 0.13, HISS's by 0.18 and r²SCAN's by 0.28. Differences within a host missed by 0.14 eV, which is 90% of their mean size, though those over 0.2 eV had the right sign in 93% of pairs. The only three in oxides (Ga₂O₃ and ZnO) were all about 0.4 eV too shallow (34 to 71% of their depth). HSE06's gaps of GaN and AlN are 8% too narrow, and the other hybrids' 5 to 16% too wide. Oxides' gaps may be further off.", "relaxation_energies": "Missed. 20 were too large by 0.17 eV on average (53% of the measured mean), as an offset and not a factor, and the other hybrids' were larger still. In GaN about 0.07 eV of that comes from how the measured ones are defined. Changes within a host were good to 28%, and those over 0.1 eV had the right sign in 96% of pairs. Ten phonon energies were 37% too low, largely as they leave out the ions beyond the cell.", "light": "Missed. All 16 energies were too low, by 0.45 eV on average (17%; DD-r²SCAN's missed by 12% and HISS's by 11%) and by up to 1.3 in ZnO, though changes over 0.2 eV within a host all had the right sign. Ten widths in GaN were within 11% on average, but their order was unreliable.", "cross_sections": "Missed badly. 30 of 44 got a value. The 16 that release under three times their relaxation energy were off by a median factor of 10, and by up to 10⁵. The other 14 were off by a median factor of about 6,000, and by up to 10¹⁰ or more, nearly all too low, as were all 7 at attractive centres.", "barriers": "Missed. The cross-sections' own had a value for only 11, which missed by 0.02 eV on average, or as much as their size. Of the 16 classical barriers on the curves, 8 were under 0.1 eV, and the rest were 0.12 to 2.3 eV. So a high barrier or a small cross-section here doesn't show that the real capture is slow."}, "known_error": "A random sample, of 69 levels of 25 defects, was repeated in HSE06 in a cell about twice as large, at one k-point. In gaps over 2 eV the levels moved by 0.3% of the gap on average, the relaxation energies by 1.5% of their mean and the barriers by 5% of theirs. In narrower gaps those were 1.3%, 7% and 27%, the last mostly in a few cases. Cross-sections typically moved under twofold, but at worst by over 10⁵ (in Ge). By the later, fuller set of those repeats, about one in nine distances between the minima, and one in seven Huang–Rhys factors, moved by 10% or more. Searching 26 crossings in all coordinates changed their barriers by about 20% of their mean, and lowered 5 by over 0.1 eV. In a small cell, VASP's HSE06 repeated 172 sums of the two relaxation energies to 0.3% of their mean in the wider gaps, and to 0.5% in the narrower. In one more it ended in another electronic state, and was 55% higher. A barrier that rests on an extended curve is rough. Searching 61 defects again, with three times the random moves, found a lower state at 7 of their 183 stable charges (4%).", "definitions": "Q is the mass-weighted distance along the straight line from the higher charge's minimum (x = 0) to the lower's (x = 1). A charge's relaxation energy is its energy at the other's structure above its own minimum. Its phonon energy is from the cell's curvature along Q about that minimum, and its Huang–Rhys factor counts the phonons in its relaxation. A barrier on the curves is the least classical energy at which the two states meet, with the carrier at its band's edge. Tunnelling or a crossing off the line can make a real activation energy far lower, and a repulsive centre's field adds to it. Marcus's is (released − λ)²/4λ, for the mean relaxation energy λ, where the two are within twofold. A capture is inverted if it releases more than the final charge's relaxation energy. Light's energies are vertical ones, between the level and that band's edge. They're given where they lie in the gap and both charges keep the carrier on the defect, and don't show that it glows. A width is at half height, for a Gaussian. It takes one vibration along the line for all those in the cell, and so is narrower than they would give wherever soft and stiff ones both take part. A cross-section is for direct capture by many phonons alone, into one final structure, and is the coefficient over √(3kT/m), with the density-of-states mass. It leaves out capture through excited or hydrogen-like states, other vibrations, Auger capture and light, so a real one can be far larger. The carrier is taken to be in its band, though many oxides trap holes by themselves. A host's atom between the sites, with an empty site beside it, has sometimes just swung aside by about 1 Å, with its bonds whole. A small v is a vacancy.", "notes_with_values_in_HSE06_unless_they_name_another_method": ["Some of these results are doubtful; see the notes after them."], "band_gap_eV": {"HSE06": 7.82, "DD-r²SCAN": 10.58, "HISS": 8.97, "r²SCAN": 6.61}, "level_above_valence_band_eV": {"HSE06": 0.53, "DD-r²SCAN": 2.19, "HISS": 1.07, "r²SCAN": 0.02}, "distance_between_the_minima_u½Å": {"HSE06": 2.48, "DD-r²SCAN": 2.58, "HISS": 2.41, "r²SCAN": 1.27}, "longest_move_of_an_atom_Å": {"HSE06": 0.2, "DD-r²SCAN": 0.16, "HISS": 0.15, "r²SCAN": 0.11}, "part_of_each_relaxation_energy_from_ions_beyond_the_cell_eV": 0.33, "states": [{"charge": 1, "net_spin_μB": 1, "structure_in_HSE06": "One K lies between the sites, with 8 O at 2.42 to 3.12 Å, 1 Al at 2.89 Å and 2 Si at 2.99 to 3.09 Å. One Al lies 0.45 Å from a 4-fold site of Si, with 4 O at 1.68 to 1.78 Å. Those two atoms are 2.89 Å apart.", "relaxation_is_a_rough_one_from_an_extended_curve_in": "HSE06 and r²SCAN", "relaxation_energy_eV": {"HSE06": 0.91, "DD-r²SCAN": 1.51, "HISS": 1.3, "r²SCAN": 0.52}, "phonon_energy_meV": {"HSE06": 32, "DD-r²SCAN": 38, "HISS": 39, "r²SCAN": 30}, "Huang_Rhys_factor": {"HSE06": 21.0, "DD-r²SCAN": 34.0, "HISS": 27.0, "r²SCAN": 9.0}}, {"charge": 0, "net_spin_μB": 0, "structure_in_HSE06": "One K lies between the sites, with 8 O at 2.37 to 3.04 Å, 1 Al at 2.93 Å and 1 Si at 2.96 Å. One Al lies 0.49 Å from a 4-fold site of Si, with 4 O at 1.70 to 1.77 Å. Those two atoms are 2.93 Å apart.", "relaxation_energy_eV": {"HSE06": 1.4, "DD-r²SCAN": 1.73, "HISS": 1.68, "r²SCAN": 0.61}, "phonon_energy_meV": {"HSE06": 39, "DD-r²SCAN": 45, "HISS": 47, "r²SCAN": 38}, "Huang_Rhys_factor": {"HSE06": 30.0, "DD-r²SCAN": 34.0, "HISS": 32.0, "r²SCAN": 9.9}}], "electron_capture": {"reaction": "Al_Si–K_i(+1) + e⁻ → Al_Si–K_i(0)", "centre": "attractive", "energy_released_eV": {"HSE06": 7.29, "DD-r²SCAN": 8.39, "HISS": 7.91, "r²SCAN": 6.59}, "barrier_rests_on_an_extended_curve_in": "r²SCAN", "barrier_on_the_curves_eV": {"HSE06": "over 2.5", "DD-r²SCAN": "over 2.5", "HISS": "over 2.5", "r²SCAN": "over 2.5"}, "Marcus's_barrier_eV": {"HSE06": "over 2.5", "DD-r²SCAN": "over 2.5", "HISS": "over 2.5", "r²SCAN": "over 2.5"}, "emitted_light_eV": {"HSE06": 5.89, "DD-r²SCAN": 6.66, "HISS": 6.23, "r²SCAN": 5.98}, "its_width_at_0_K_eV": {"HSE06": 0.7, "DD-r²SCAN": 0.74, "HISS": 0.75, "r²SCAN": 0.55}, "absorbed_light_that_frees_the_carrier_eV": {"DD-r²SCAN": 9.9}, "doubts_on_the_cross_section": "In HSE06 the capture releases over three times its relaxation energy, where one vibration gives far too little, and other routes usually take over. An attractive centre often captures much faster through its hydrogen-like states.", "direct_multiphonon_cross_section_at_300_K_cm²": {"HSE06": "under 1e-24", "DD-r²SCAN": "under 1e-24", "HISS": "under 1e-24", "r²SCAN": "under 1e-24"}, "in_HSE06": {"coupling_eV_per_u½Å": 0.018, "coupling_taken_at": "Al_Si–K_i(+1)", "Sommerfeld_factor_at_300_K": 25.0}}, "hole_capture": {"reaction": "Al_Si–K_i(0) + h⁺ → Al_Si–K_i(+1)", "centre": "neutral", "energy_released_eV": {"HSE06": 0.53, "DD-r²SCAN": 2.19, "HISS": 1.07, "r²SCAN": 0.02}, "barrier_rests_on_an_extended_curve_in": "HSE06, DD-r²SCAN, HISS and r²SCAN", "barrier_on_the_curves_eV": {"HSE06": 0.05, "HISS": 0.02}, "Marcus's_barrier_eV": {"HSE06": 0.08, "DD-r²SCAN": 0.05, "HISS": 0.03, "r²SCAN": 0.13}, "emitted_light_eV": {"DD-r²SCAN": 0.68}, "absorbed_light_that_frees_the_carrier_eV": {"HSE06": 1.93, "DD-r²SCAN": 3.92, "HISS": 2.75, "r²SCAN": 0.63}, "direct_multiphonon_cross_section_at_300_K_cm²": {"HSE06": 5.2e-15, "DD-r²SCAN": 2.4e-15, "HISS": 8e-15, "r²SCAN": 1e-16}, "its_range_among_the_hybrids_in_decades": 0.5, "in_HSE06": {"coupling_eV_per_u½Å": 0.026, "coupling_taken_at": "Al_Si–K_i(+1)", "Sommerfeld_factor_at_300_K": 1.0, "coefficient_at_300_K_cm³_per_s": 2.9e-08, "cross_section_cm²": {"150 K": 6.9e-15, "450 K": 4.5e-15}, "its_activation_energy_near_300_K_eV": -0.01}}, "agreement_between_methods": {"the_level_lies": {"in the gap's lower half": "HSE06, DD-r²SCAN, HISS and r²SCAN"}, "the_lower_barrier_on_the_curves_is": {"the hole's": "HSE06, DD-r²SCAN, HISS and r²SCAN"}, "the_electron's_capture_is": {"inverted": "HSE06, DD-r²SCAN, HISS and r²SCAN"}, "the_hole's_capture_is": {"not inverted": "HSE06, HISS and r²SCAN", "inverted": "DD-r²SCAN"}, "range_of_λ_among_the_hybrids_as_percent_of_its_mean": 33}, "atoms_in_HSE06": {"orbital_that_takes_the_carrier": "By Löwdin's projections at x = 0.5 and one k-point, which can make like atoms differ, it has 51% on O4 (mostly p), 18% on O3 (mostly p) and 10% on O8 (mostly p), and 4% on the half of the atoms that is furthest from the defect.", "bonds_and_near_distances_that_change_most_Å_from_+1_to_0": ["O3–O4 2.51 → 2.78", "O5–K1 2.685 → 2.786", "O4–Si1 1.673 → 1.579", "O7–K1 3.122 → 3.040", "O4–Al1 1.776 → 1.698", "O6–K1 3.047 → 2.974", "O3–K1 2.441 → 2.370"], "columns": "atom | place at x = 0, in Å from the defect's middle | move to x = 1, in Å | moments at x = 0 and 1, in μB | Bader charges likewise", "nearest_atoms": ["K1 | -0.85 -1.06 -0.48 | -0.05 0.06 0.02 | 0.00 0.00 | 0.85 0.84", "Al1 | 0.85 1.06 0.48 | 0.13 -0.03 -0.01 | 0.01 0.00 | 2.59 2.59", "O1 | 0.22 2.35 -0.40 | 0.02 -0.03 0.02 | 0.00 0.00 | -1.68 -1.68", "O2 | -0.29 0.40 1.58 | 0.03 -0.01 -0.03 | 0.00 0.00 | -1.67 -1.67", "O3 | 1.44 -0.23 -0.56 | -0.11 -0.02 -0.13 | 0.17 0.00 | -1.53 -1.67", "O4 | 2.46 1.23 1.21 | -0.03 0.13 0.09 | 0.64 0.00 | -1.11 -1.68", "O5 | 0.92 -2.50 -1.90 | -0.02 -0.07 0.00 | 0.01 0.00 | -1.67 -1.68", "O6 | -2.77 0.85 0.92 | 0.01 0.00 0.01 | 0.00 0.00 | -1.68 -1.68", "O7 | -1.76 1.52 -1.97 | 0.01 -0.03 0.01 | 0.00 0.00 | -1.68 -1.68", "Si1 | 3.34 0.36 2.33 | -0.07 0.13 -0.02 | 0.02 0.00 | 3.34 3.34", "O8 | 3.39 1.44 3.50 | 0.10 -0.08 0.15 | 0.08 0.00 | -1.61 -1.68"]}, "curves_in_HSE06": {"columns": "x | Q in u½Å | the cell's energy in eV above its own minimum, of Al_Si–K_i(+1) | of Al_Si–K_i(0). Brackets mark a point that the curve leaves out, as one charge's electrons are changing their state there or before it, and a dash one that wasn't obtained.", "points": ["-1.68 | -4.16 | 2.610 | 7.590", "-1.25 | -3.11 | 1.411 | 5.366", "-0.84 | -2.09 | 0.615 | 3.588", "-0.44 | -1.09 | 0.160 | 2.197", "0.00 | 0.00 | 0.000 | 1.067", "0.25 | 0.62 | 0.046 | 0.604", "0.50 | 1.24 | 0.173 | 0.270", "0.75 | 1.86 | 0.342 | 0.068", "1.00 | 2.48 | (0.512) | 0.000", "1.36 | 3.37 | (0.786) | 0.143", "1.73 | 4.30 | (1.267) | 0.605", "2.11 | 5.23 | – | 1.403", "2.51 | 6.21 | – | 2.601"]}, "host_crystal": {"primitive_cell_Å": ["4.9192 0.0000 0.0000", "-2.4596 4.2602 0.0000", "0.0000 0.0000 5.4160"], "supercell_matrix": [[-2, 1, 0], [-2, -3, 0], [2, 1, 2]], "nearest_image_Å": 13, "means_over_directions_in_r²SCAN": {"optical_permittivity": 2.4, "static_permittivity": 4.5, "mean_longitudinal_optical_phonon_meV": 124}, "masses_of_one_band_and_valley_in_HSE06": {"electron": {"density_of_states": 0.49, "harmonic_mean": 0.49}, "hole": {"density_of_states": 4.2, "harmonic_mean": 3.0}}}, "notes_on_the_results": {"notes_with_values_in_HSE06_unless_they_name_another_method": ["This Al_Si–K_i(+1) lies 0.04 eV above the lowest that was found at that charge. The level between the two charges' lowest states is at 0.57 eV from the valence band's edge.", "When the lowest Al_Si–K_i(+1) was given an electron, it relaxed to a state 0.12 eV above the lowest Al_Si–K_i(0).", "In HISS the carrier changes its orbital on the defect between the minima. The curves keep to one orbital, so barriers beyond that change are less sure.", "A level that involves a strongly relaxed state can depend on the cell. "]}, "run_times": ["HSE06 relaxation and search for lower electronic states in our DFT code, 4 runs (145 atoms): 21 to 34 s each on one H100.", "HSE06 in our DFT code: both charges' relaxations, the points of both curves, and the searches for lower electronic states (145 atoms): 132 s on one H100.", "HSE06 relaxation of the perfect supercell, and band edges in the primitive cell, in our DFT code (144 atoms): 15 s on one H200.", "HSE06 electron–phonon couplings with the band edges in our DFT code (145 atoms): 109 s on one H100.", "DD-r²SCAN in our DFT code: both charges' relaxations, the points of both curves, and the searches for lower electronic states (145 atoms): 218 s on one H100.", "DD-r²SCAN relaxation of the perfect supercell, and band edges in the primitive cell, in our DFT code (144 atoms): 14 s on one H200.", "HISS in our DFT code: both charges' relaxations, the points of both curves, and the searches for lower electronic states (145 atoms): 250 s on one H100.", "HISS relaxation of the perfect supercell, and band edges in the primitive cell, in our DFT code (144 atoms): 24 s on one H200.", "r²SCAN in our DFT code: both charges' relaxations, the points of both curves, and the searches for lower electronic states (145 atoms): 477 s on 32 vCPUs (Intel Xeon 6975P-C).", "r²SCAN relaxation of the perfect supercell, and band edges in the primitive cell, in our DFT code (144 atoms): 10 s on 32 vCPUs (AMD EPYC)."]}